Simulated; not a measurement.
{"formula": "Tl", "space_group": "P6_3/mmc", "property": "relaxed structure and ground state", "method": {"name": "BEEF-vdW", "program": "VASP 6.6.1", "in_general": "The crystal is relaxed with density functional theory in VASP, a plane-wave PAW code, using BEEF-vdW, a nonlocal van der Waals functional that was trained on molecules, solids and surfaces, with spin. DFT starts from a learned potential's guess (PET-MAD or PET-OMat) where that lies near the starting structure, and from the starting structure too where the guess goes far. A few collinear magnetic orders are tried wherever a moment survives, and the relaxation keeps the starting symmetry unless such an order lowers it. All this is at 0 K, for perfectly ordered crystals, without zero-point energy, spin–orbit coupling or a Hubbard U. VASP gives the energies, forces and stresses, and our own optimiser moves the atoms and the cell, with the stress corrected for the finite cutoff."}, "values": {"volume_Å3_per_atom": 33.34, "density_g_per_cm3": 10.18, "formation_energy_eV_per_atom": 0.0, "band_gap_eV": 0.0, "magnetic_order": "none"}, "structure": {"cell": {"a": 3.663, "c": 5.738}, "sites": [["Tl", "2c", "1/3", "2/3", 0.25]], "relaxed_in": "BEEF-vdW", "starting_structure": "a measured one from the Crystallography Open Database", "before_relaxation": {"space_group": "P6_3/mmc", "cell": {"a": 3.456, "c": 5.525}, "sites": [["Tl", "2c", "1/3", "2/3", 0.25]]}}, "measured": ["Measured at 297 K: a = 3.456 Å and c = 5.525 Å (Wyckoff, Crystal Structures, volume 1, 1963; COD 9008519). The relaxed volume is 16.7% larger."], "notes_on_the_results": {"notes": ["Relaxed Tl: space group P6_3/mmc, 2 atoms in the primitive cell, 33.34 Å³ per atom, 10.18 g/cm³", "Neighbours: Tl has 12 Tl (6 at 3.56 and 6 at 3.66 Å) [anticuboctahedron].", "Formation energy: 0.000 eV per atom, from hcp Tl (space group P6_3/mmc).", "Magnetism: no moments survive from a start with parallel spins.", "Band gap (BEEF-vdW): none, so it is a metal. The density of states at the Fermi level, averaged over about 0.1 eV, is 0.46 per eV per atom."]}, "run_times": {"this_calculation": ["VASP, BEEF-vdW single point (2 atoms, 100 k-points, spin-polarised, light settings): 15 s on 16 vCPUs (Intel Xeon).", "The learned potential PET-OMat, finite-difference Hessian to precondition DFT's relaxation, 2 runs (2 atoms): 11 to 13 s each on 4 vCPUs (AMD EPYC).", "VASP, BEEF-vdW relaxation, 2 runs (2 atoms): 2.9 min (847 k-points, 6 steps) and 3.8 min (2,250 k-points, 5 steps) on 16 vCPUs (AMD EPYC).", "VASP, BEEF-vdW single point with band energies (2 atoms, 847 k-points, bands at 138 k-points): 44 s on 16 vCPUs (AMD EPYC).", "Together these used 2.1 vCPU-hours."]}}